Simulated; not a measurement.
{"series": "Ions by the loss of Me from GeMeClₙ, in the gas", "what_changes": "the number of Cl ligands, n", "about": "These values are gathered from the members' own records, and the series may have further members that aren't given here. A pair of members is compared in the methods that have both. The methods disagree on it if two put it in opposite orders, each by more than any stated margin, and it's otherwise too close to tell if one is within that margin. Signs are counted likewise. A percentage is null where the mean size is within the margin. Agreement between methods doesn't show that they're right.", "quantities": [{"quantity": "the threshold at 0 K of dissociative attachment, with the electron on what is lost, in eV", "methods_and_checks": ["A threshold is the least energy that an electron has to bring for the parts at rest, with no barrier or resonance calculated, and a negative one means that the step gives out energy. Single points in PySCF, in a triple-zeta basis with diffuse functions (quadruple zeta for CCSD(T)), on ωB97X-D3(BJ) structures, with a shared spin–orbit shift and, unless the value is vertical, zero-point energy. A member may never have been made. Each ion has the lowest form that any start reached. Other isomers weren't searched for, and may lie lower. Thresholds of attachment aren't checked against measurements."], "members": [{"member": "e⁻ + GeMe → Ge + CH3⁻", "note": "One determinant may give only part of the spin–orbit lowering of the free Ge, so thresholds that produce it may be too high.", "ωB97M-V": 2.56, "PBE0-D3(BJ)": 2.67, "r²SCAN-D4": 2.63, "B2GP-PLYP-D3(BJ)": 2.61, "CCSD(T)": 2.51}, {"member": "e⁻ + GeMeCl → GeCl + CH3⁻", "ωB97M-V": 2.66, "PBE0-D3(BJ)": 2.73, "r²SCAN-D4": 2.65, "B2GP-PLYP-D3(BJ)": 2.72, "CCSD(T)": 2.66}, {"member": "e⁻ + GeMeCl2 → GeCl2 + CH3⁻", "ωB97M-V": 1.16, "PBE0-D3(BJ)": 1.39, "r²SCAN-D4": 1.37, "B2GP-PLYP-D3(BJ)": 1.29, "CCSD(T)": 1.2}, {"member": "e⁻ + GeMeCl3 → GeCl3 + CH3⁻", "ωB97M-V": 3.29, "PBE0-D3(BJ)": 3.32, "r²SCAN-D4": 3.19, "B2GP-PLYP-D3(BJ)": 3.38, "CCSD(T)": 3.38}], "agreement": {"margin": 0.05, "all methods": {"on_each_member's_sign": {"agree": 4, "disagree": 0}, "on_each_pair's_order": {"agree": 5, "disagree": 0, "too_close_to_tell": 1}}, "PBE0-D3(BJ) against ωB97M-V": {"on_each_member's_sign": {"agree": 4, "disagree": 0}, "on_each_pair's_order": {"agree": 6, "disagree": 0}, "mean_difference": 0.11, "mean_absolute_difference_as_percent_of_the_mean_size": 4.6, "mean_absolute_difference_in_changes_between_members_as_percent_of_their_mean_size": 9.9}, "r²SCAN-D4 against ωB97M-V": {"on_each_member's_sign": {"agree": 4, "disagree": 0}, "on_each_pair's_order": {"agree": 5, "disagree": 0, "too_close_to_tell": 1}, "mean_difference": 0.0425, "mean_absolute_difference_as_percent_of_the_mean_size": 4.0, "mean_absolute_difference_in_changes_between_members_as_percent_of_their_mean_size": 15.6}, "B2GP-PLYP-D3(BJ) against ωB97M-V": {"on_each_member's_sign": {"agree": 4, "disagree": 0}, "on_each_pair's_order": {"agree": 6, "disagree": 0}, "mean_difference": 0.0825, "mean_absolute_difference_as_percent_of_the_mean_size": 3.4, "mean_absolute_difference_in_changes_between_members_as_percent_of_their_mean_size": 4.2}, "CCSD(T) against ωB97M-V": {"on_each_member's_sign": {"agree": 4, "disagree": 0}, "on_each_pair's_order": {"agree": 6, "disagree": 0}, "mean_difference": 0.02, "mean_absolute_difference_as_percent_of_the_mean_size": 1.9, "mean_absolute_difference_in_changes_between_members_as_percent_of_their_mean_size": 7.1}}}, {"quantity": "the threshold at 0 K of dissociative ionisation, in eV", "methods_and_checks": ["A threshold is the least energy that an electron has to bring for the parts at rest, with no barrier or resonance calculated, and a negative one means that the step gives out energy. Single points in PySCF, in a triple-zeta basis with diffuse functions (quadruple zeta for CCSD(T)), on ωB97X-D3(BJ) structures, with a shared spin–orbit shift and, unless the value is vertical, zero-point energy. A member may never have been made. Each ion has the lowest form that any start reached. Other isomers weren't searched for, and may lie lower. The check that follows covers only the members that are marked as within it. On 16 measured thresholds of dissociative ionisation (of halomethanes, three hydrides and three carbonyls), ωB97M-V is off by a mean of 0.25 eV (2.1%), which passes the limit of 3% that was set beforehand, as do its trends."], "members": [{"member": "e⁻ + GeMe → Ge⁺ + CH3 + 2 e⁻", "ωB97M-V": 10.27, "PBE0-D3(BJ)": 10.42, "r²SCAN-D4": 10.45, "B2GP-PLYP-D3(BJ)": 10.28, "CCSD(T)": 10.35}, {"member": "e⁻ + GeMeCl → GeCl⁺ + CH3 + 2 e⁻", "ωB97M-V": 10.02, "PBE0-D3(BJ)": 10.08, "r²SCAN-D4": 10.0, "B2GP-PLYP-D3(BJ)": 10.01, "CCSD(T)": 10.09}, {"member": "e⁻ + GeMeCl2 → GeCl2⁺ + CH3 + 2 e⁻", "ωB97M-V": 11.34, "PBE0-D3(BJ)": 11.34, "r²SCAN-D4": 11.23, "B2GP-PLYP-D3(BJ)": 11.32, "CCSD(T)": 11.41}, {"member": "e⁻ + GeMeCl3 → GeCl3⁺ + CH3 + 2 e⁻", "ωB97M-V": 11.83, "PBE0-D3(BJ)": 11.78, "r²SCAN-D4": 11.65, "B2GP-PLYP-D3(BJ)": 11.79, "CCSD(T)": 11.87}], "agreement": {"margin": 0.05, "all methods": {"on_each_member's_sign": {"agree": 4, "disagree": 0}, "on_each_pair's_order": {"agree": 6, "disagree": 0}}, "PBE0-D3(BJ) against ωB97M-V": {"on_each_member's_sign": {"agree": 4, "disagree": 0}, "on_each_pair's_order": {"agree": 6, "disagree": 0}, "mean_difference": 0.04, "mean_absolute_difference_as_percent_of_the_mean_size": 0.6, "mean_absolute_difference_in_changes_between_members_as_percent_of_their_mean_size": 10.2}, "r²SCAN-D4 against ωB97M-V": {"on_each_member's_sign": {"agree": 4, "disagree": 0}, "on_each_pair's_order": {"agree": 6, "disagree": 0}, "mean_difference": -0.0325, "mean_absolute_difference_as_percent_of_the_mean_size": 1.1, "mean_absolute_difference_in_changes_between_members_as_percent_of_their_mean_size": 18.0}, "B2GP-PLYP-D3(BJ) against ωB97M-V": {"on_each_member's_sign": {"agree": 4, "disagree": 0}, "on_each_pair's_order": {"agree": 6, "disagree": 0}, "mean_difference": -0.015, "mean_absolute_difference_as_percent_of_the_mean_size": 0.2, "mean_absolute_difference_in_changes_between_members_as_percent_of_their_mean_size": 2.5}, "CCSD(T) against ωB97M-V": {"on_each_member's_sign": {"agree": 4, "disagree": 0}, "on_each_pair's_order": {"agree": 6, "disagree": 0}, "mean_difference": 0.065, "mean_absolute_difference_as_percent_of_the_mean_size": 0.6, "mean_absolute_difference_in_changes_between_members_as_percent_of_their_mean_size": 1.8}}}, {"quantity": "the threshold at 0 K of dissociative attachment, with the electron on what remains, in eV", "methods_and_checks": ["A threshold is the least energy that an electron has to bring for the parts at rest, with no barrier or resonance calculated, and a negative one means that the step gives out energy. Single points in PySCF, in a triple-zeta basis with diffuse functions (quadruple zeta for CCSD(T)), on ωB97X-D3(BJ) structures, with a shared spin–orbit shift and, unless the value is vertical, zero-point energy. A member may never have been made. Each ion has the lowest form that any start reached. Other isomers weren't searched for, and may lie lower. Thresholds of attachment aren't checked against measurements."], "members": [{"member": "e⁻ + GeMe → Ge⁻ + CH3", "ωB97M-V": 1.45, "PBE0-D3(BJ)": 1.28, "r²SCAN-D4": 1.06, "B2GP-PLYP-D3(BJ)": 1.4, "CCSD(T)": 1.28}, {"member": "e⁻ + GeMeCl → GeCl⁻ + CH3", "ωB97M-V": 1.49, "PBE0-D3(BJ)": 1.33, "r²SCAN-D4": 1.12, "B2GP-PLYP-D3(BJ)": 1.43, "CCSD(T)": 1.42}, {"member": "e⁻ + GeMeCl2 → GeCl2⁻ + CH3", "ωB97M-V": -0.2, "PBE0-D3(BJ)": -0.17, "r²SCAN-D4": -0.29, "B2GP-PLYP-D3(BJ)": -0.18, "CCSD(T)": -0.19}, {"member": "e⁻ + GeMeCl3 → GeCl3⁻ + CH3", "ωB97M-V": -0.53, "PBE0-D3(BJ)": -0.49, "r²SCAN-D4": -0.66, "B2GP-PLYP-D3(BJ)": -0.47, "CCSD(T)": -0.42}], "agreement": {"margin": 0.05, "all methods": {"on_each_member's_sign": {"agree": 4, "disagree": 0}, "on_each_pair's_order": {"agree": 5, "disagree": 0, "too_close_to_tell": 1}}, "PBE0-D3(BJ) against ωB97M-V": {"on_each_member's_sign": {"agree": 4, "disagree": 0}, "on_each_pair's_order": {"agree": 5, "disagree": 0, "too_close_to_tell": 1}, "mean_difference": -0.065, "mean_absolute_difference_as_percent_of_the_mean_size": 10.9, "mean_absolute_difference_in_changes_between_members_as_percent_of_their_mean_size": 10.6}, "r²SCAN-D4 against ωB97M-V": {"on_each_member's_sign": {"agree": 4, "disagree": 0}, "on_each_pair's_order": {"agree": 5, "disagree": 0, "too_close_to_tell": 1}, "mean_difference": -0.245, "mean_absolute_difference_as_percent_of_the_mean_size": 26.7, "mean_absolute_difference_in_changes_between_members_as_percent_of_their_mean_size": 14.8}, "B2GP-PLYP-D3(BJ) against ωB97M-V": {"on_each_member's_sign": {"agree": 4, "disagree": 0}, "on_each_pair's_order": {"agree": 5, "disagree": 0, "too_close_to_tell": 1}, "mean_difference": -0.0075, "mean_absolute_difference_as_percent_of_the_mean_size": 5.2, "mean_absolute_difference_in_changes_between_members_as_percent_of_their_mean_size": 5.6}, "CCSD(T) against ωB97M-V": {"on_each_member's_sign": {"agree": 4, "disagree": 0}, "on_each_pair's_order": {"agree": 5, "disagree": 0, "too_close_to_tell": 1}, "mean_difference": -0.03, "mean_absolute_difference_as_percent_of_the_mean_size": 9.8, "mean_absolute_difference_in_changes_between_members_as_percent_of_their_mean_size": 11.9}}}]}